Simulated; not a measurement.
{"subject": "Diffusion of one Ni adatom on bare Ge(100), with buckled dimers (p(2×2))", "series": ["Adatoms on bare Ge(100), with buckled dimers (p(2×2)), in which the adatom changes", "Ni adatoms on bare faces of compounds and semiconductors, in which the substrate changes"], "substrate": "The cell has Ge₅₆H₁₆ and one adatom, in 11.31 × 11.31 Å at 90°, and is 25.2 Å high. The slab was cut from the bulk crystal, with 7 atomic layers and an H-capped back. The lowest 2 layers and their H are held. Its lattice constants are r²SCAN+rVV10's. The p(2×2) buckling stands in for the real face's closely related c(4×2). The clean slab was relaxed in each semilocal method, also from one random shake, after which it distorted by up to 0.13 Å in PBEsol (which lowers the cell by 0.02 eV). Each method keeps its own lowest structure, and the others' began from r²SCAN+rVV10's.", "method": {"r²SCAN+rVV10": "Plane-wave PAW in the DFT code, with a cutoff of 510 eV (the middle of a smooth one), 2 × 2 k-points shifted off Γ, Gaussian smearing of 0.01 eV extrapolated to zero, and a dipole correction. Spin is collinear, with a free moment. Each site and saddle is converged to 0.03 eV/Å on DFT's own forces, and each saddle's DFT curvature along its path is negative or nearly zero, unless a doubt says otherwise. Forces had an SCF tolerance of 1e-6 eV an atom, which is looser than the default. Each energy had the default, and the program's search for lower electronic states.", "rev-vdW-DF2": "Converged in the same way in the same cell, with a cutoff of 510 eV. r²SCAN+rVV10's points didn't give its barriers, so it had a search of its own, from those paths.", "PBEsol": "Converged in the same way in the same cell, with a cutoff of 510 eV. r²SCAN+rVV10's points didn't give its barriers, so it had a search of its own, from those paths.", "HSE06+D3(BJ)": "Single points on r²SCAN+rVV10's structures, at 510 eV, with the search for lower electronic states. D3 has its published weights, under which its coefficients can jump along a path, so the barriers are HSE06's without it. Only each route's highest saddle was repeated.", "search": "The learned potential PET-OMat-S v1.0.0 and then PET-OMAD-S v1.0.0, corrected to this case's 642 r²SCAN+rVV10 points, proposed the structures. From 19 unlike places it found 36 sites and traced 147 paths between sites. Exchange with the surface's atoms isn't covered. Every energy here is DFT's, but which sites a saddle joins, and the stability of each point in other directions, rest on that corrected potential. Its last rounds also let routes stop at minima beneath the surface that lie above the lowest site, and those then count among its sites.", "left_out": "The energies have no zero-point or thermal part, and no spin–orbit coupling. The cell is neutral, and the surface has no defects but those named."}, "known_errors": ["Against 87 measured barriers on flat faces, mostly of metals, r²SCAN+rVV10's median error is 26% (0.08 eV), more often too high than too low, which misses our mark of 20%. Between cases that share an adatom or a substrate and differ by over 0.1 eV, it has the right order in 169 of 186 pairs, with a mean error of 47% of the mean difference. The measurements have errors too, and those of different laboratories sometimes differ severalfold. Only 9 of them aren't on metals (Ge(001), Si(001), TiO2(110), graphene), and there the median error is 31% (0.09 eV), or 26% in PBEsol.", "Against 26 measured adsorption energies of metal atoms, nearly all on metals, r²SCAN+rVV10's median error is 26% (0.53 eV; always guessing the measured median gives 15%), and it binds too strongly in 21. That misses our mark of 10%.", "A harder search from other starts, begun on another potential, was made for 19 random cases of this sort (4 slower ones, on the less symmetric faces above all, had not ended, and may do worse). It changed 1 of 18 barriers by over 0.03 eV (+0.12 eV), and 3 more had a value in only one of the searches. Rearranged structures are only met by chance, and it met one over 0.1 eV below the usual search's lowest in 4 of those cases. In one its lowest site was 0.1 eV (3%) lower.", "Thicker or wider slabs of this sort weren't tried with an adatom."], "meanings": "An adsorption energy is from the clean slab and the free atom, and is negative where the atom binds. A barrier for hopping is the highest saddle on the lowest route that was found from the adatom's lowest site to a copy of it, less that site's energy. A structure counts as rearranged, and not as a site, if an atom of the slab has left its place, or if the adatom lies over 2 Å below where it would touch the slab from above (by covalent radii).", "doubts": ["Some of these results are doubtful; see the notes after them."], "energies_eV": {"adsorption energy": {"r²SCAN+rVV10": -4.013, "rev-vdW-DF2": -4.341, "PBEsol": -4.857, "HSE06+D3(BJ)": -2.67}, "adsorption energy in the rearranged structure": {"r²SCAN+rVV10": -4.803}}, "not_found": ["rev-vdW-DF2 has no barrier for hopping in the easiest direction, as its search ended with no route whose site and highest saddle it had both matched to converged ones.", "PBEsol has no barrier for hopping in the easiest direction, as its search ended with no route whose site and highest saddle it had both matched to converged ones.", "The barrier for hopping in the easiest direction isn't given in r²SCAN+rVV10, as an earlier round of the search had converged a lower route, and which is right wasn't settled.", "The barrier for hopping in the easiest direction isn't given in HSE06, as an earlier round of the search had converged a lower route, and which is right wasn't settled."], "agreement_between_methods": ["The adsorption energy spans 2.187 eV among these 4 methods, or 55% of their mean size.", "They agree on the sign of each energy that more than one of them gives."], "sites_and_saddles_in_r²SCAN+rVV10": {"lowest site": {"nearest_neighbours_A": "1 Ge at 2.20, 3 Ge at 2.28, 1 Ge at 2.52", "height_over_the_clean_slab's_outermost_atom_A": -1.14, "most_displaced_atom_of_the_slab": "Ge, by 1.14 Å, with its neighbours 2 Ge at 2.47, 1 Ni at 2.52, 1 Ge at 2.56 Å", "adatom's_Bader_charge_e": -0.27, "adatom's_Hirshfeld_moment_muB": 0.0, "highest_filled_and_lowest_empty_level_at_the_sampled_k_points_from_the_vacuum_eV": {"r²SCAN+rVV10": [-5.06, -4.32], "HSE06+D3(BJ)": [-5.17, -4.1]}, "atoms_around_the_adatom_A": "Ni 0.00 0.00 0.00; Ge 0.27 -0.27 -2.17; Ge 0.68 2.12 0.48; Ge -2.12 -0.69 0.48; Ge 1.61 -1.61 -0.22; Ge -1.76 1.75 0.42; Ge 2.44 0.31 1.28; Ge -0.32 -2.44 1.28; Ge 1.52 1.33 -3.47; Ge -1.33 -1.53 -3.47"}, "saddle of the hop, whose barrier isn't given": {"place": "beneath the surface", "nearest_neighbours_A": "1 Ge at 2.24, 1 Ge at 2.33, 1 Ge at 2.34, 1 Ge at 2.50, 1 Ge at 2.51", "height_over_the_clean_slab's_outermost_atom_A": -1.57, "most_displaced_atom_of_the_slab": "Ge, by 1.69 Å, with its neighbours 1 Ni at 2.33, 1 Ge at 2.58, 1 Ge at 2.67, 1 Ge at 2.68 Å", "adatom's_Bader_charge_e": -0.23, "adatom's_Hirshfeld_moment_muB": 0.13, "cell's_moment_muB": 1.0, "highest_filled_and_lowest_empty_level_at_the_sampled_k_points_from_the_vacuum_eV": {"HSE06+D3(BJ)": [-5.1, -4.82]}, "adatom's_rough_share_of_the_motion_along_the_path": 0.69, "atoms_around_the_adatom_A": "Ni 0.00 0.00 0.00; Ge 0.44 -1.24 -1.82; Ge -1.70 0.97 1.26; Ge -1.57 -1.56 0.77; Ge 2.31 -0.26 0.92; Ge 0.86 1.55 1.77; Ge 1.60 -2.46 0.06; Ge -2.28 1.66 -1.26; Ge 1.84 0.31 -3.04; Ge 1.92 3.10 0.03; Ge -0.12 -3.45 1.60; Ge 3.17 1.77 -1.62; Ge -1.03 -2.63 -3.07"}, "other site 1, beneath the surface": {"energy_over_the_lowest_site_eV": 0.049, "place": "beneath the surface", "nearest_neighbours_A": "1 Ge at 2.38, 2 Ge at 2.41, 1 Ge at 2.43, 2 Ge at 2.46, 1 Ge at 2.52", "height_over_the_clean_slab's_outermost_atom_A": -2.37, "most_displaced_atom_of_the_slab": "Ge, by 1.08 Å, with its neighbours 1 Ni at 2.52, 1 Ge at 2.55, 2 Ge at 2.59 Å", "adatom's_Bader_charge_e": -0.13, "adatom's_Hirshfeld_moment_muB": 0.0, "highest_filled_and_lowest_empty_level_at_the_sampled_k_points_from_the_vacuum_eV": {"r²SCAN+rVV10": [-4.69, -4.47]}, "atoms_around_the_adatom_A": "Ni 0.00 0.00 0.00; Ge 1.23 -1.22 1.64; Ge -0.83 -2.11 -0.81; Ge 2.11 0.83 -0.81; Ge 0.70 -0.70 -2.22; Ge -2.17 -0.74 0.88; Ge 0.75 2.17 0.88; Ge -0.49 0.50 2.42; Ge 0.65 -3.45 0.76; Ge 3.46 -0.64 0.76; Ge -2.15 2.15 -2.02; Ge -3.55 0.72 -0.57; Ge -0.72 3.56 -0.57; Ge -0.75 0.76 -3.53"}, "other site 2, beneath the surface": {"energy_over_the_lowest_site_eV": 0.051, "place": "beneath the surface", "nearest_neighbours_A": "1 Ge at 2.28, 1 Ge at 2.35, 1 Ge at 2.48, 1 Ge at 2.51, 1 Ge at 2.52, 1 Ge at 2.64", "height_over_the_clean_slab's_outermost_atom_A": -3.18, "most_displaced_atom_of_the_slab": "Ge, by 0.41 Å", "adatom's_Bader_charge_e": -0.1, "adatom's_Hirshfeld_moment_muB": 0.0, "highest_filled_and_lowest_empty_level_at_the_sampled_k_points_from_the_vacuum_eV": {"r²SCAN+rVV10": [-5.01, -4.51]}, "atoms_around_the_adatom_A": "Ni 0.00 0.00 0.00; Ge 0.59 -2.21 0.02; Ge -1.17 -0.76 1.89; Ge -2.34 0.77 0.27; Ge 1.08 0.04 2.27; Ge 2.01 -0.65 -1.37; Ge -0.84 2.19 -1.21; Ge 0.53 0.77 -2.72; Ge 2.05 2.17 1.54; Ge 3.40 0.82 -0.02; Ge 0.54 3.64 0.24; Ge -0.91 -3.46 -1.42; Ge -3.74 -0.63 -1.23; Ge -2.33 -2.01 -2.73"}, "other site 3, beneath the surface": {"energy_over_the_lowest_site_eV": 0.061, "place": "beneath the surface", "nearest_neighbours_A": "1 Ge at 2.23, 1 Ge at 2.27, 1 Ge at 2.33, 1 Ge at 2.35, 1 Ge at 2.39, 1 Ge at 2.56", "height_over_the_clean_slab's_outermost_atom_A": -1.01, "most_displaced_atom_of_the_slab": "Ge, by 0.75 Å", "adatom's_Bader_charge_e": -0.25, "adatom's_Hirshfeld_moment_muB": 0.0, "highest_filled_and_lowest_empty_level_at_the_sampled_k_points_from_the_vacuum_eV": {"r²SCAN+rVV10": [-4.92, -4.33]}, "atoms_around_the_adatom_A": "Ni 0.00 0.00 0.00; Ge 0.03 0.37 -2.20; Ge -2.23 -0.28 0.27; Ge 1.67 -1.62 -0.09; Ge 2.23 0.73 0.23; Ge -1.37 1.88 -0.54; Ge -0.42 -2.22 1.20; Ge 0.47 2.58 1.07; Ge -1.28 -1.16 -3.56; Ge -1.32 -3.86 -0.57"}, "rearranged structure": {"energy_over_the_lowest_site_eV": -0.79, "place": "beneath the surface", "nearest_neighbours_A": "3 Ge at 2.40, 3 Ge at 2.42, 1 Ge at 2.54", "height_over_the_clean_slab's_outermost_atom_A": -2.34, "most_displaced_atom_of_the_slab": "Ge, by 0.18 Å", "adatom's_Bader_charge_e": -0.17, "adatom's_Hirshfeld_moment_muB": 0.0, "highest_filled_and_lowest_empty_level_at_the_sampled_k_points_from_the_vacuum_eV": {"r²SCAN+rVV10": [-4.86, -4.42]}, "atoms_around_the_adatom_A": "Ni 0.00 0.00 0.00; Ge -0.56 0.56 -2.26; Ge 0.86 2.09 -0.80; Ge -2.09 -0.86 -0.81; Ge -1.30 1.30 1.58; Ge 2.21 0.49 0.87; Ge -0.50 -2.21 0.87; Ge 0.42 -0.43 2.47; Ge -0.46 3.47 0.78; Ge -3.47 0.46 0.78; Ge 0.88 -0.88 -3.57; Ge 2.26 -2.26 -2.06; Ge 3.68 -0.85 -0.61; Ge 0.85 -3.68 -0.61"}}, "in_the_other_searches": {"rev-vdW-DF2": {"lowest site": {"nearest_neighbours_A": "1 Ge at 2.23, 2 Ge at 2.29, 1 Ge at 2.31, 1 Ge at 2.60", "size_of_the_adatom's_moment_muB": 0.0}}, "PBEsol": {"lowest site": {"nearest_neighbours_A": "1 Ge at 2.22, 2 Ge at 2.28, 1 Ge at 2.29, 1 Ge at 2.52", "size_of_the_adatom's_moment_muB": 0.0}}}, "clean_surface": {"band_edges_on_a_Γ_centred_2x2_mesh_from_the_vacuum_eV": {"r²SCAN+rVV10": [-4.95, -4.65], "HSE06+D3(BJ)": [-5.05, -4.41]}, "the_same_at_the_k_points_of_the_adatom's_runs,_which_can_miss_the_edges": {"r²SCAN+rVV10": [-5.0, -4.58], "HSE06+D3(BJ)": [-5.1, -4.34]}}, "free_atom": {"moment_muB": {"r²SCAN+rVV10": 2.0, "rev-vdW-DF2": 2.0, "PBEsol": 2.0, "HSE06+D3(BJ)": 2.0}}, "notes_on_the_results": {"doubts": ["The search in rev-vdW-DF2 and PBEsol stopped at its limit of paths or time, with rival routes untraced, so a barrier may be too high.", "The search met a structure in which the atom has gone beneath the surface, or displaced or reacted with its atoms, and which is 0.79 eV lower in r²SCAN+rVV10 and 0.73 eV lower in PBEsol. So any barriers are those of a metastable adatom, and the barrier to that structure, which wasn't calculated, may be lower.", "In r²SCAN+rVV10 a path between sites that is lower than the hop leads down into a rearranged structure, on the corrected potential. It wasn't counted as a hop, so the atom may well sink or react before it hops, and no rates are given.", "At the lowest site an atom far from the adatom has moved by 0.9 Å, so its energy probably depends on the cell's size.", "The saddle of the hop lies beneath the surface.", "At the saddle of the hop an atom far from the adatom has moved by 1.0 Å, so its energy probably depends on the cell's size.", "At the other site 1, beneath the surface an atom far from the adatom has moved by 0.9 Å, so its energy probably depends on the cell's size.", "In r²SCAN+rVV10 the saddle of the hop has partly filled or nearly touching levels, so the energy and moment there may depend on the cell and the k-mesh, and no polaron was sought.", "For the free atom, the program warned in rev-vdW-DF2 that it couldn't confirm the electronic state as the lowest."]}, "run_times": ["r²SCAN+rVV10 relaxation of a clean slab (72 atoms): 146 s on 16 vCPUs (AMD EPYC).", "search for sites and paths on the learned potential PET-OMat-S v1.0.0 (73 atoms): 3,803 s on 8 vCPUs (AMD EPYC).", "r²SCAN+rVV10 single points that steer the search in the DFT code, 58 runs (73 atoms): 117 to 1,286 s each on 16 vCPUs (AMD EPYC, AMD EPYC 9755, Intel Xeon, Intel Xeon 6975P-C, Intel Xeon Platinum 8488C).", "search for sites and paths on the learned potential PET-OMAD-S v1.0.0, corrected to the DFT points so far, 30 runs (73 atoms): 1,422 to 9,897 s each on 16 vCPUs (AMD EPYC, Intel Xeon).", "r²SCAN+rVV10 points that settle a minimum, and its search for lower states, in the DFT code, 5 runs (73 atoms): 481 to 697 s each on 16 vCPUs (AMD EPYC, Intel Xeon).", "r²SCAN+rVV10 points that settle a saddle, and its search for lower states, in the DFT code, 10 runs (73 atoms): 600 to 3,010 s each on 16 vCPUs (AMD EPYC, Intel Xeon).", "r²SCAN+rVV10 single points that steer the search in the DFT code, 110 runs (73 atoms): 13 to 41 s each on one H100.", "r²SCAN+rVV10 points that settle a saddle, and its search for lower states, in the DFT code, 33 runs (73 atoms): 33 to 174 s each on one H100.", "r²SCAN+rVV10 points that settle a minimum, and its search for lower states, in the DFT code, 3 runs (73 atoms): 36 to 58 s each on one H100.", "r²SCAN+rVV10 single point of a clean slab, with the search for lower states, in the DFT code (72 atoms): 133 s on 16 vCPUs (AMD EPYC).", "r²SCAN+rVV10 states of a free atom in the DFT code (1 atoms): 150 s on 8 vCPUs (AMD EPYC).", "r²SCAN+rVV10 single point of a clean slab, for its band edges, in the DFT code (72 atoms): 8 s on one H100.", "r²SCAN+rVV10 single points for the adatom's vibrations in the DFT code, 2 runs (73 atoms): 21 to 30 s each on one H100.", "rev-vdW-DF2 relaxation of a clean slab, 2 runs (72 atoms): 37 to 147 s each on 16 vCPUs (AMD EPYC).", "rev-vdW-DF2 single point of a clean slab, with the search for lower states, in the DFT code (72 atoms): 95 s on 16 vCPUs (AMD EPYC).", "rev-vdW-DF2 states of a free atom in the DFT code (1 atoms): 324 s on 8 vCPUs (AMD EPYC).", "rev-vdW-DF2 points that settle a minimum, and its search for lower states, in the DFT code, 3 runs (73 atoms): 29 to 48 s each on one H100.", "rev-vdW-DF2 points that settle a saddle, and its search for lower states, in the DFT code, 3 runs (73 atoms): 36 to 54 s each on one H100.", "rev-vdW-DF2 single points that steer the search in the DFT code, 12 runs (73 atoms): 17 to 25 s each on one H100.", "PBEsol relaxation of a clean slab, 2 runs (72 atoms): 24 to 127 s each on 16 vCPUs (AMD EPYC).", "PBEsol single point of a clean slab, with the search for lower states, in the DFT code (72 atoms): 81 s on 16 vCPUs (AMD EPYC).", "PBEsol states of a free atom in the DFT code (1 atoms): 27 s on 8 vCPUs (AMD EPYC).", "PBEsol points that settle a minimum, and its search for lower states, in the DFT code, 5 runs (73 atoms): 30 to 53 s each on one H100.", "PBEsol points that settle a saddle, and its search for lower states, in the DFT code, 8 runs (73 atoms): 33 to 70 s each on one H100.", "PBEsol single points that steer the search in the DFT code, 21 runs (73 atoms): 14 to 25 s each on one H100.", "HSE06+D3(BJ) single point of a clean slab, with the search for lower states, in the DFT code (72 atoms): 41 s on one H200.", "HSE06+D3(BJ) states of a free atom in the DFT code (1 atoms): 253 s on 8 vCPUs (AMD EPYC).", "HSE06+D3(BJ) single point of a clean slab, for its band edges, in the DFT code (72 atoms): 12 s on one H200.", "HSE06+D3(BJ) single points, with the search for lower states, in the DFT code (73 atoms): 119 s on one H100."]}